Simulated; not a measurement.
{"material": "amorphous Al₈₂Hf₁₈ oxide", "nominal_atomic_percent": {"Al": 31.66, "Hf": 6.95, "O": 61.39}, "how_its_cells_were_made": "The learned potential PET-MAD-S 1.6 cooled 6 melts of about 101 atoms (starting temperature 3000 to 3300 K) at 66 to 73 K/ps, with its pressure corrected to DFT's, to 45% of their starting temperature, and then to 300 K in a few ps. VASP, in r²SCAN+rVV10 without spin, then relaxed each glass's atoms and volume at 0 K. Springs kept the hot anions from pairing. So fast a quench leaves more disorder than a real glass has, and the composition may really crystallise or unmix.", "cell": "Number 2 of 6. One cell's values scatter about the glass's.", "atoms_in_the_cell": {"Al": 32, "Hf": 7, "O": 62}, "structure": {"method": "A learned potential's quench, last relaxed in r²SCAN+rVV10 by our DFT code.", "cubic_cell_side_angstrom": 10.374, "positions_angstrom": {"Al": [[4.11, 0.2, 1.39], [3.21, 5.37, 0.18], [7.88, 3.1, 1.44], [6.6, 7.96, 9.77], [6.8, 1.0, 9.97], [4.77, 1.48, 8.44], [3.14, 9.04, 6.82], [0.98, 2.3, 6.07], [1.18, 9.92, 1.23], [6.62, 1.64, 3.87], [8.87, 4.24, 6.45], [9.28, 2.57, 9.06], [3.99, 1.13, 5.74], [0.85, 8.32, 4.63], [8.94, 9.64, 8.7], [5.92, 3.46, 6.03], [3.42, 3.91, 7.72], [7.68, 6.33, 1.75], [2.73, 7.86, 2.24], [6.34, 6.01, 7.48], [3.16, 6.48, 4.93], [6.25, 4.49, 3.19], [0.87, 4.79, 8.47], [7.66, 1.22, 7.03], [10.19, 7.29, 1.66], [0.02, 9.99, 6.49], [6.61, 4.38, 9.9], [1.11, 8.06, 9.16], [9.0, 6.29, 9.18], [4.94, 8.94, 4.11], [2.07, 1.19, 8.67], [3.81, 6.74, 8.05]], "Hf": [[3.41, 3.08, 3.62], [7.18, 9.26, 2.17], [9.68, 1.73, 3.58], [4.47, 2.88, 0.57], [0.63, 4.98, 4.21], [1.11, 2.55, 1.13], [8.1, 7.26, 4.86]], "O": [[5.19, 9.86, 2.56], [7.11, 4.52, 6.67], [0.44, 8.53, 0.42], [7.03, 7.17, 6.41], [8.66, 10.19, 7.03], [1.65, 9.3, 5.88], [5.83, 2.8, 9.32], [8.7, 7.94, 2.51], [3.28, 1.7, 1.9], [9.57, 2.84, 1.77], [4.86, 1.6, 4.19], [0.22, 9.22, 8.2], [0.81, 1.26, 7.49], [2.71, 8.16, 8.43], [4.61, 2.53, 6.85], [3.72, 7.32, 6.35], [0.47, 6.47, 9.11], [7.23, 5.77, 9.03], [2.56, 2.01, 5.25], [1.41, 6.72, 5.04], [8.27, 8.04, 9.05], [2.7, 6.74, 1.0], [8.73, 2.58, 7.39], [2.87, 9.39, 1.39], [5.36, 7.38, 8.63], [1.3, 3.13, 3.18], [2.79, 4.89, 4.31], [9.54, 4.95, 7.93], [6.84, 9.66, 0.15], [10.06, 3.31, 5.22], [6.62, 8.55, 4.05], [3.77, 7.64, 3.67], [0.49, 3.29, 9.58], [6.91, 1.93, 5.61], [4.69, 5.15, 7.37], [8.14, 3.42, 10.05], [4.67, 0.79, 10.2], [0.05, 0.86, 5.16], [4.84, 4.82, 10.26], [4.31, 9.76, 5.53], [9.05, 6.31, 0.61], [7.18, 5.97, 3.45], [0.47, 0.72, 2.28], [2.71, 5.35, 8.81], [6.49, 7.47, 1.11], [3.42, 0.37, 7.64], [8.69, 0.87, 9.55], [7.95, 0.55, 3.28], [6.59, 1.85, 1.2], [9.27, 5.61, 5.25], [1.1, 8.36, 2.85], [1.5, 0.8, 10.3], [7.47, 3.1, 3.31], [6.99, 4.68, 1.36], [3.26, 2.55, 8.95], [9.63, 8.58, 5.24], [4.83, 3.78, 2.33], [1.71, 3.86, 7.05], [0.22, 5.85, 2.59], [5.24, 4.2, 4.65], [6.37, 0.71, 8.15], [2.6, 3.89, 0.85]]}}, "density": {"method": "The volume that VASP's r²SCAN+rVV10 gave after the learned potential's quench.", "known_error": "It was 4% from the measured density (root mean square) in 45 oxide glasses and dense films.", "g_per_cm3": 4.62}, "thermal_conductivity": {"method": "Calculated by the harmonic theory of Allen and Feldman, in r²SCAN+rVV10 without spin, by our plane-wave PAW DFT code. That relaxed the cell's atoms again at its volume, to 0.003 eV/Å, and found its force constants by perturbation theory, at 500 eV and Γ. They were interpolated to 4×4×4 wavevectors, with the long-ranged forces of the Born charges. A mode's diffusivity sums its couplings to the others by the heat flux, and we gave that sum's delta function a Gaussian's standard deviation of 1.5 meV, which is four spacings of the lower half of the modes. The modes have Bose–Einstein statistics, and the structure is frozen at every temperature. Anharmonicity, the long free paths of sound waves, any electrons' heat and a film's interfaces are left out.", "known_error": "It usually reads low, and it failed its check on films. For about 55 bulk oxide glasses at room temperature, it gave a median 0.8 of the measured value, and 0.65 to 1.1 for eight in ten. About a quarter of those were measured as diffusivities, which we multiplied by our own heat capacities. For 19 oxide and nitride films the median was 0.8 too, but that range was 0.5 to 1.6, and it predicted the changes between one laboratory's films no better than assuming none. In–Zn and In–Ga–Zn oxides read 0.45 to 0.75, and no oxide of Hf or Zr could be checked. Other temperatures are nearly unchecked, and the cold values can be much lower still, as Si₃N₄'s was at 100 K.", "at_300_k_w_per_m_k": 1.16, "along_x_y_and_z_at_300_k_w_per_m_k": [1.19, 1.18, 1.1], "by_temperature_w_per_m_k": {"100 K": 0.424, "150 K": 0.679, "200 K": 0.885, "250 K": 1.04, "300 K": 1.16, "400 K": 1.31, "500 K": 1.39, "600 K": 1.45}}, "dielectric_response": {"method": "Perturbation theory in r²SCAN+rVV10 by our DFT code, on a shifted 2×2×2 mesh, with the ions' part from the harmonic modes at Γ. One soft mode can dominate that part in a cell.", "known_error": "These weren't themselves checked against measurements. In 356 oxide cells both constants were a median 2% above those of a method in VASP, whose static constant erred by about 25% against measured oxides. That one was 1.6 to 1.8 times too high for five of nine films with much La or Zr, and only 0.4 to 0.6 of the four highest measured constants, those of Nb₂O₅, SrTa₂O₆, LaLuO₃ and a bismuth borate.", "electronic_dielectric_constant": 3.12, "static_dielectric_constant": 10.6, "mean_born_charges_e": {"Al": 2.85, "Hf": 4.43, "O": -1.97}}, "run_times": ["r²SCAN+rVV10 relaxation, perturbation theory with a field and Allen–Feldman sums in our DFT code (101 atoms): 422 s on 16 vCPUs (AMD EPYC)."]}